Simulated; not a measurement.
{"formula": "AgSn(SO4)2", "space_group": "R-3", "property": "Bader charges", "method": {"name": "r²SCAN, with Bader's analysis of the density", "program": "our DFT code", "known_error": "In our tests on over 100 crystals, our DFT code's and VASP's mean charges of an element differed by 0.01 e in the median, and by about 0.3 e at most, in perchlorates, where our DFT code's match a calculation with all the electrons."}, "notes": ["A Bader charge is not an oxidation state: in a salt it's usually smaller, and in an alloy it also counts how the atoms share the space.", "Our own script averages the atoms' charges, and gives any maximum of the density on a bond between two like atoms of a non-metal or metalloid to those atoms.", "The values leave out spin–orbit coupling.", "The remaining notes are on the crystal's structure and ground state.", "r²SCAN can choose the wrong magnetic order, or give one to a crystal that really has none."], "caution": "The crystal's structure or ground state is in some doubt; see the notes after the results.", "structure": {"cell": {"a": 4.923, "c": 21.672}, "sites": [["Ag", "3a", 0, 0, 0], ["Sn", "3b", 0, 0, 0.5], ["S", "6c", 0, 0, 0.2529], ["O", "6c", 0, 0, 0.3197], ["O", "18f", 0.0093, 0.2897, 0.7714]], "relaxed_in": "r²SCAN", "starting_structure": "a calculated one from the Alexandria database"}, "values": {"mean_charges_e": {"Ag": 0.81, "Sn": 2.15, "S": 4.04, "O": -1.38}, "mean_basin_volumes_Å3": {"Ag": 19.2, "Sn": 13.8, "S": 3.5, "O": 13.9}}, "ground_state": {"method": "r²SCAN", "program": "our DFT code", "energy_above_hull_meV_per_atom": 108, "magnetic_order": "antiferromagnetic"}, "notes_on_the_results": {"notes": ["The remaining notes are on the crystal's structure and ground state.", "In r²SCAN, a gap as narrow as this crystal's is often half the real one, or less."]}, "run_times": {"this_property": ["Our DFT code, r²SCAN single point with Bader charges (24 atoms, 128 k-points, spin-polarised): 24 s on 16 vCPUs (AMD EPYC)."]}}